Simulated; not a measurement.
{"formula": "BaSc2S4", "space_group": "Pnma", "property": "large polarons", "method": {"name": "r²SCAN, by Fröhlich's model and Feynman's solution of it, from the band masses, the Born charges and the vibrations at Γ", "program": "dft", "known_error": "In our tests on six simple semiconductors and halides, the electrons' coupling lay within 20% of the value that follows from measurements in five (listed by Devreese, arXiv:cond-mat/0004497) and was half of it in CuCl (whose measured phonon we took from memory), and holes, edges of d or f bands and compounds of Pb, Bi or Po weren't tested."}, "notes": ["Masses are in electron masses, at the polar phonons' energy from each band edge, and α is the Fröhlich coupling. The model leaves out short-range forces, which can trap a carrier whatever its α.", "The remaining notes are on the crystal's structure and ground state.", "The gap in r²SCAN is typically 20 to 30% too narrow, by our tests."], "values": {"electron_frohlich_coupling": 1.4, "electron_polaron_binding_meV": 60, "electron_polaron_mass_m_e": 0.8, "hole_frohlich_coupling": 1.7, "hole_polaron_binding_meV": 74, "hole_polaron_mass_m_e": 1.2, "mean_longitudinal_polar_phonon_meV": 42}, "structure": {"cell": {"a": 11.963, "b": 3.841, "c": 13.92}, "sites": [["Ba", "4c", 0.2404, 0.25, 0.1651], ["Sc", "4c", 0.0626, 0.25, 0.3929], ["Sc", "4c", 0.0776, 0.25, 0.9002], ["S", "4c", 0.0794, 0.25, 0.5746], ["S", "4c", 0.295, 0.25, 0.8503], ["S", "4c", 0.3824, 0.25, 0.5221], ["S", "4c", 0.475, 0.25, 0.2836]], "relaxed_in": "r²SCAN", "starting_structure": "a calculated one from the Alexandria database"}, "ground_state": {"method": "r²SCAN", "program": "dft", "energy_above_hull_meV_per_atom": 0, "magnetic_order": "none"}, "notes_on_the_results": {"notes": ["ε∞ is 6.47 and ε₀ is 16.8, and 1/ε∞ − 1/ε₀, as a mean over directions, is 0.0949. The longitudinal polar modes that screen most lie between 33 and 47 meV.", "Electrons, at Γ: the conductivity mass is 0.60, and α uses ⟨√m⟩² = 0.66. Summed over the polar modes, α is 1.40, and with a mean phonon of 42 meV the length √(ħ/2mω) is 11.7 Å. The polaron is bound by 59.9 meV, and its mass is 0.80. With the band's anisotropy, the coupling is taken to add to the polaron's mass as α = 1.58 would in a round band. By direction and band, the masses run from about 0.33 to 1.3 or more, so one mass stands for them only roughly.", "Holes, at Γ: the conductivity mass is 0.79, and α uses ⟨√m⟩² = 0.99. Summed over the polar modes, α is 1.70, and with a mean phonon of 43 meV the length √(ħ/2mω) is 9.5 Å. The polaron is bound by 73.9 meV, and its mass is 1.2. With the band's anisotropy, the coupling is taken to add to the polaron's mass as α = 2.32 would in a round band. By direction and band, the masses run from about 0.31 to 2.3 or more, so one mass stands for them only roughly."]}, "run_times": {"this_property": ["r²SCAN DFPT Γ-point phonons, permittivity and Born charges with their ground state (28 atoms, 24 k-points, further k-points of its own for the field's response): 1.8 min on 16 vCPUs (AMD EPYC).", "r²SCAN single point with band energies (28 atoms, 20 k-points, bands at 56 k-points): 40 s on 16 vCPUs (Intel Xeon).", "Together these used 39 vCPU-minutes."]}}